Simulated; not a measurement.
{"step": "HfNI* → HfN* + I*", "face": "HfN(100)", "about": "Part of a network of reactions for the thermal atomic layer deposition of HfN on itself. The slab was cut from the crystal at rev-vdW-DF2's lattice (a = 4.529 Å), and is 6.9 Å thick, with its lowest 50% of atoms held and Hf and N outermost. In rev-vdW-DF2 it had the lowest surface energy of 6 endings with the film's own formula, of 6 low-index faces that aren't polar, each in its smallest cell. In rev-vdW-DF2's tests of this slab with Cl, CO and an adatom, a finer k-mesh than the energies' moved an energy of adsorption by up to 0.02 eV (1.1%), a wider cell (where the site was the same) by 0.01 eV (0.6%), and more held layers by 0.07 eV (3.0%), where the percentages are of those energies' mean size. Its low work function can bring the program's warning of density in the vacuum, but 7.5 Å more vacuum moved the energies of NH₃, NH₂ and Br by at most 0.001 eV (0.1% of their binding). Vibrations are taken on a rigid slab, so by the reduced mass the stretch of a bond to one of its N, other than H's, can be a quarter or more too low.", "method": "Plane-wave PAW DFT in our DFT code. rev-vdW-DF2 made the structures and vibrations, from starts that learned potentials proposed, and r²SCAN+rVV10, optB88-vdW and RPBE are single points on those structures. optB88-vdW is close kin to rev-vdW-DF2, so their agreement shows little, and RPBE has no dispersion, so it binds large fragments too weakly. A star marks what is adsorbed. Each fragment is alone in its cell on a clean face, where a film that grows is crowded and rough. Energies are electronic, with no zero-point energy unless they say so. The slab is Hf40N40, with its lowest 40 atoms held, in a cell of 1.03 nm² by 22.5 Å, with a dipole correction. Its k-mesh is 2×2 shifted for structures and 3×3 for energies, which are extrapolated from a Gaussian smearing of 0.2 eV. Each energy had a search for lower electronic states. rev-vdW-DF2's also tested for a magnet, and the other methods have spin only where it found one. Wavenumbers are with the slab held still, so by the reduced mass the stretch of a bond to one of its atoms is too low, by up to about half where that atom is much the lighter. Reactants and products are each at their lowest found, and apart, from runs that aren't among those timed here. Atoms count as bonded within 1.22 times the sum of their covalent radii plus 0.1 Å, and hollows of different stacking aren't told apart.", "search": "The learned potential PET-MAD began 18 scans and 40 guesses with the bonds half made, and refined the lowest, which it also tried at 24 other places. Another learned potential climbed from 32 copies of the lowest tops. DFT tried 1 of the lowest paths, and a lower one may exist. Moves between sites and conformers are taken to be faster than the step. One calculator jumped between all these structures, which is the likely cause of any warning on its trajectory's energy.", "known_errors": ["Against 15 barriers of small molecules on Ru, Rh, Ir and NiAl, derived from measurements (three are those of functionals that match molecular beams, one of them RPBE), the mean absolute error was 0.41 eV (46% of the mean size) in rev-vdW-DF2, 0.50 (55%) in r²SCAN+rVV10, 0.35 (39%) in optB88-vdW and 0.16 (18%) in RPBE. On average rev-vdW-DF2 put the 7 from the gas 0.56 eV (77%) too low, the 5 splittings on the surface 0.29 eV (31%) too low and the 3 recombinations 0.28 eV (22%) too high. In rev-vdW-DF2, 29 differences between them of over 0.2 eV (0.87 on average) were 58% off, and 86% had the right sign. So rev-vdW-DF2 missed our pass mark (0.2 eV and 25%, with differences under 50% off and 85% right in sign). RPBE met it. Trends between faces are barely tested. No measured case had a halogen, a precursor or a large ligand, or was on Mo or a silicide.", "In all 26 whole reactions that were checked against tabulated enthalpies (of metal halides, carbonyls and RuO₄), all four methods put the way from the gaseous precursor to the film too far uphill, by a mean 1.6 to 1.9 eV a molecule (47% to 57% of the mean size). Their spread doesn't show this error, and how it's shared among the steps is unknown.", "A random 162 steps were searched again on PET-MAD alone, about three times as hard and from another seed. In rev-vdW-DF2 its top was over 0.1 eV lower (about 14% of a typical barrier) in 24, and that much higher in 11. Only 10 of the lower ones were converged saddles that lead to the products, and those were at most 0.5 eV lower.", "As a test of the program alone, VASP made r²SCAN+rVV10 single points on the same structures for 1099 steps of smaller fragments without spin. Its barriers differed from our DFT code's by a mean 0.004 eV (0.6% of their mean size), and by at most 0.03."], "outcome": "The top is a saddle that was converged on DFT's forces, with a negative curvature along its mode. DFT relaxations from its two sides gave the structures before and after it. Those could stop at 0.05 eV/Å, so either may be a shelf and no true minimum. The saddle's mode hardly changes the reacting Hf–I distance, so it's mainly another motion, such as a turn, a slide or an approach to the slab.", "top_above_the_reactants_eV": {"rev-vdW-DF2": 0.46, "r²SCAN+rVV10": 0.54, "optB88-vdW": 0.44, "RPBE": 0.47, "range": "0.10 eV, 21% of their mean size (0.10 eV without RPBE)"}, "reaction_energy_eV": {"rev-vdW-DF2": 0.33, "r²SCAN+rVV10": 0.35, "optB88-vdW": 0.3, "RPBE": 0.22, "range": "0.13 eV, 43% of their mean size (0.05 eV without RPBE)", "signs": "agree"}, "rates": {"about": "By transition-state theory, at kT/h over the highest in free energy of the top and the two sides, with no tunnelling, diffusion or count of equivalent paths. Where two fragments meet, a constant is per site, and is to be multiplied by both coverages. The adsorbate's atoms vibrate harmonically on a rigid slab, with imaginary modes and those under 50 cm⁻¹ raised to that, which understates the entropy of what is loosely bound.", "°C": [200, 300, 400], "forward": {"rev-vdW-DF2_zero_point_change_to_the_top_eV": -0.01, "rev-vdW-DF2_prefactor_over_the_top_at_300_°C_per_s": "2.0e+12", "log10_rate_constant_per_s": {"rev-vdW-DF2": [7.4, 8.3, 8.9], "r²SCAN+rVV10": [6.5, 7.6, 8.3], "optB88-vdW": [7.6, 8.5, 9.0], "RPBE": [7.3, 8.2, 8.8], "range": [1.1, 0.9, 0.7], "range_without_RPBE": [1.1, 0.9, 0.7]}}, "backward": {"rev-vdW-DF2_zero_point_change_to_the_top_eV": 0.0, "rev-vdW-DF2_prefactor_over_the_top_at_300_°C_per_s": "1.4e+12", "log10_rate_constant_per_s": {"rev-vdW-DF2": [10.7, 11.0, 11.2], "r²SCAN+rVV10": [10.1, 10.5, 10.7], "optB88-vdW": [10.7, 10.9, 11.1], "RPBE": [9.4, 9.9, 10.2], "range": [1.3, 1.1, 1.0], "range_without_RPBE": [0.6, 0.5, 0.5]}}}, "in_rev-vdW-DF2": {"apart": {"HfNI*": "Hf to 4 Hf and 1 N; I to 1 Hf; N to 1 Hf", "HfN*": "Hf to 4 Hf and 1 N; N to 1 Hf", "I*": "I to 1 Hf"}, "along_the_path": {"before": {"eV_against_the_top_on_the_structures_mesh": -0.44, "parting_Hf1–I2_Å": 2.96, "bonded": "Hf to 4 Hf and 1 N; I to 1 Hf; N to 1 Hf"}, "top": {"eV_against_the_top_on_the_structures_mesh": 0.0, "parting_Hf1–I2_Å": 5.57, "bonded": "Hf to 4 Hf and 1 N; I to 2 Hf; N to 1 Hf"}, "after": {"eV_against_the_top_on_the_structures_mesh": -0.01, "parting_Hf1–I2_Å": 5.83, "bonded": "Hf to 4 Hf and 1 N; I to 2 Hf; N to 1 Hf"}}, "at_the_top": {"bonds_to_the_slab_Å": {"Hf1–N(s)": [2.12], "Hf1–Hf(s)": [2.98, 3.17, 3.19, 3.27], "I2–Hf(s)": [2.96, 3.52], "N3–Hf(s)": [2.0]}, "own_bonds_Å": {"Hf1–N3": 1.86}, "bader_charge_e": -1.04, "bader_charges_e": {"Hf1": 1.01, "I2": -0.65, "N3": -1.39}, "work_function_eV": {"clean": 2.87, "with_it": 4.01}, "d_band_centre_of_the_bonded_atoms_when_clean_eV": 1.44, "largest_move_of_a_slab_atom_Å": 0.32, "wavenumbers_cm-1": "8 39 60 100 107 155 173 595 764", "structure_Å": "Hf1 0.00 0.00 2.11; I2 3.73 4.09 2.75; N3 -0.85 -1.66 2.13; Hf(s) -2.05 1.13 -0.06; Hf(s) -1.03 -2.02 0.17; Hf(s) 1.07 2.15 -0.11; Hf(s) 2.12 -0.97 -0.05; N(s) 0.02 0.06 0.00; Hf(s) 4.08 3.11 -0.03; Hf(s) 3.07 6.09 -0.08"}}, "doubts": ["Some of these results are doubtful; see the notes after them."], "notes_on_the_results": {"doubts": ["On a rigid slab the saddle has no imaginary mode, so its lowest one is left out of the rates."]}, "run_times": ["a search for a fragment's poses with the learned potential PET-MAD (83 atoms): 304 s on 16 vCPUs (AMD EPYC).", "a search for a step's saddles with the learned potential PET-MAD (83 atoms): 786 s on 16 vCPUs (Intel Xeon).", "rev-vdW-DF2 search for a saddle and its ends in our DFT code, with the learned potential PET-MAD choosing the steps (83 atoms): 1,685 s on 16 vCPUs (AMD EPYC).", "rev-vdW-DF2 relaxation of a slab in our DFT code (80 atoms): 41 s on 16 vCPUs (AMD EPYC).", "rev-vdW-DF2 single point on a slab in our DFT code, with a search for lower electronic states, 3 runs (80 to 83 atoms): 29 to 457 s each on 16 vCPUs (AMD EPYC, Intel Xeon).", "r²SCAN+rVV10 single point on a slab in our DFT code, with a search for lower electronic states, 2 runs (80 to 83 atoms): 256 to 399 s each on 16 vCPUs (AMD EPYC, Intel Xeon).", "optB88-vdW single point on a slab in our DFT code, with a search for lower electronic states, 2 runs (80 to 83 atoms): 164 to 190 s each on 16 vCPUs (Intel Xeon).", "RPBE single point on a slab in our DFT code, with a search for lower electronic states, 2 runs (80 to 83 atoms): 51 to 103 s each on 16 vCPUs (AMD EPYC, Intel Xeon).", "searches for saddles and their ends with a learned potential, and not DFT (83 atoms): 15 s on one shared H100.", "rev-vdW-DF2 force constants of an adsorbate by finite differences in our DFT code (83 atoms): 340 s on 16 vCPUs (Intel Xeon)."]}